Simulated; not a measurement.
{"formula": "KMgPuBr6", "space_group": "P-31c", "property": "Bader charges", "method": {"name": "r²SCAN+U (U = 1 eV on Pu), with Bader's analysis of the density", "program": "our DFT code", "known_error": "In our tests on over 100 crystals, our DFT code's and VASP's mean charges of an element differed by 0.01 e in the median, and by about 0.3 e at most, in perchlorates, where our DFT code's match a calculation with all the electrons."}, "notes": ["A Bader charge is not an oxidation state: in a salt it's usually smaller, and in an alloy it also counts how the atoms share the space.", "Our own script averages the atoms' charges, and gives any maximum of the density on a bond between two like atoms of a non-metal or metalloid to those atoms.", "The values leave out spin–orbit coupling.", "The remaining notes are on the crystal's structure and ground state.", "With spin–orbit coupling a gap in r²SCAN+U is usually too narrow, so it needn't be nearer the real one than the gap without.", "r²SCAN+U can choose the wrong magnetic order, or give one to a crystal that really has none."], "caution": "The crystal's structure or ground state is in some doubt; see the notes after the results.", "structure": {"cell": {"a": 7.239, "c": 14.138}, "sites": [["K", "2b", 0, 0, 0], ["Mg", "2c", "1/3", "2/3", 0.25], ["Pu", "2d", "2/3", "1/3", 0.25], ["Br", "12i", 0.0209, 0.3762, 0.1387]], "relaxed_in": "r²SCAN+U (U = 1 eV on Pu)", "starting_structure": "a calculated one from the Alexandria database"}, "values": {"mean_charges_e": {"K": 0.87, "Mg": 1.72, "Pu": 1.96, "Br": -0.76}, "mean_basin_volumes_Å3": {"K": 23.2, "Mg": 6.0, "Pu": 21.7, "Br": 43.1}}, "ground_state": {"method": "r²SCAN+U", "program": "our DFT code", "energy_above_hull_meV_per_atom": 21, "magnetic_order": "ferromagnetic", "kind_of_order_is_decided_in_this_method": false}, "notes_on_the_results": {"notes": ["The basins leave out 3% of the cell, where the density is under 0.001 electrons per bohr³.", "The remaining notes are on the crystal's structure and ground state.", "The ground state's moments on plutonium are the spins alone, without the orbital moments that spin–orbit coupling brings. The real moments on plutonium, and their order, may be quite different, or they may vanish.", "The magnetic order is undecided, since the lowest states are too close to rank with confidence. The spins lie 7.2 Å or more apart and hardly couple, so they would be paramagnetic at all but the lowest temperatures.", "An order of the f orbitals shifts atoms by up to 0.02 Å, which is averaged out in the structure that is given."]}, "run_times": {"this_property": ["Our DFT code, r²SCAN+U single point with Bader charges (18 atoms, 60 k-points, spin-polarised): 1.7 min on 16 vCPUs (Intel Xeon)."]}}